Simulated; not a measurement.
{"formula": "Sr3Sn2S7", "space_group": "Pbam", "property": "spin–orbit splittings at the band edges", "method": {"name": "r²SCAN with spin–orbit coupling", "program": "dft", "known_error": "In our tests on 11 semiconductors with no atom heavier than tellurium, r²SCAN's split-off energies were typically 5% under the measured ones (in Carrier and Wei, arXiv:cond-mat/0403409), while its gaps are usually too narrow, and its spin splittings have had only one test against measurement (Sakano et al., arXiv:1205.3005)."}, "notes": ["The bands, and so the gap, were made self-consistent with spin–orbit coupling, with no atom moved.", "The crystal has an inversion, which with time reversal keeps every level twofold, so no band's spins are split.", "Coordinates of k are in the reciprocal axes of the conventional cell."], "structure": {"cell": {"a": 11.525, "b": 12.855, "c": 4.008}, "sites": [["Sr", "2a", 0, 0, 0], ["Sr", "4g", 0.1151, 0.3482, 0], ["Sn", "4h", 0.2166, 0.6034, 0.5], ["S", "2d", 0, 0.5, 0.5], ["S", "4g", 0.1485, 0.7007, 0], ["S", "4h", 0.0843, 0.1752, 0.5], ["S", "4h", 0.2041, 0.9309, 0.5]], "relaxed_in": "r²SCAN", "starting_structure": "a calculated one from the Materials Project"}, "values": {"r²SCAN_gap_without_the_coupling_eV": 0.76, "r²SCAN_gap_with_the_coupling_eV": 0.76, "valence_top_at": "zone-boundary point k = (0.5, 0.5, 0.5)", "conduction_bottom_at": "Γ", "valence_spin_splitting_meV": 0, "valence_spin_splitting_coefficient_α_eV_Å": 0, "conduction_spin_splitting_meV": 0, "conduction_spin_splitting_coefficient_α_eV_Å": 0}, "ground_state": {"method": "r²SCAN", "program": "dft", "energy_above_hull_meV_per_atom": 19, "magnetic_order": "none"}, "notes_on_the_results": {"notes": ["Without the coupling, neither edge is a threefold level that lies clear of the other bands, so no split-off energy is given.", "The remaining notes are on the crystal's structure and ground state.", "At its size, the gap in r²SCAN is typically 20 to 40% too narrow, by our tests, and can be under half the real one."]}, "run_times": {"this_property": ["r²SCAN+SOC single point with band energies (24 atoms, 32 k-points, with a search for the band edges over many further k-points): 42 s on 16 vCPUs (AMD EPYC)."]}}